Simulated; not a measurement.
{"formula": "Zn2GeO4", "space_group": "P4_122", "property": "Seebeck coefficient against doping and temperature", "of": {"carriers": "holes"}, "method": {"name": "Boltzmann equation at a constant relaxation time, on HSE06's bands with spin–orbit coupling, as our own script fitted them to its levels and r²SCAN's", "program": "The DFT code and BoltzTraP2 26.3.1", "known_error": "In our only tests with gaps over 1 eV in r²SCAN, on three oxides and TiCoSb, whose gaps reach 2.2 eV, it fell short of all 14 measured coefficients, typically by a third. Our checks add no k-points between the lines that a note describes, so a value can occasionally be off by several times what they show, above all where many bands cross near an edge, as in a supercell."}, "notes": ["Each mass is that of one parabolic band with as many holes and the same conductivity or Seebeck coefficient.", "While one sign of carrier conducts, the coefficient depends on how the relaxation time changes with energy, and not on its length. The second set of values has scattering in proportion to the density of states, which in doped crystals missed measurements by more, nearly always falling short, and sometimes had the wrong sign.", "Doping only moves the Fermi level in the static crystal's bands, which is crude at 10²¹ per cm³. Phonon drag and polarons are left out, and whether the crystal can be so doped or so heated isn't calculated.", "The remaining notes are on the crystal's structure and ground state.", "The gap of an oxide of Zn, Cd, In or tetravalent Sn in r²SCAN is often half the real one."], "caution": "Some of these results are doubtful; see the notes after them.", "structure": {"cell": {"a": 5.935, "c": 8.256}, "sites": [["Zn", "4a", 0, 0.2427, 0], ["Zn", "4c", 0.2513, 0.2513, 0.375], ["Ge", "4b", 0.5, 0.2476, 0], ["O", "8d", 0.0326, 0.271, 0.7466], ["O", "8d", 0.2707, 0.4816, 0.9805]], "relaxed_in": "r²SCAN", "starting_structure": "a calculated one from the Open Quantum Materials Database"}, "values": {"net_doping_per_cm3": [1e+18, 1e+19, 1e+20, 1e+21], "seebeck_coefficient_microvolt_per_K": {"300 K": [723, 525, 328, 147], "600 K": [806, 608, 410, 216], "900 K": [846, 647, 449, 252]}, "seebeck_coefficient_with_scattering_by_density_of_states_microvolt_per_K": {"300 K": [669, 471, 276, 102], "600 K": [752, 554, 356, 164], "900 K": [800, 602, 404, 209]}, "seebeck_coefficient_by_axis_microvolt_per_K": {"a": {"300 K": [723, 525, 328, 146], "600 K": [802, 604, 406, 212], "900 K": [840, 642, 444, 246]}, "c": {"300 K": [723, 525, 335, 210], "600 K": [918, 719, 522, 331], "900 K": [939, 741, 542, 342]}}, "conductivity_over_relaxation_time_1e18_per_ohm_m_s": {"300 K": [0.013, 0.13, 1.3, 12], "600 K": [0.011, 0.11, 1.1, 10], "900 K": [0.0085, 0.085, 0.84, 8.0]}, "conductivity_over_relaxation_time_by_axis_1e18_per_ohm_m_s": {"a": {"300 K": [0.019, 0.19, 1.9, 18], "600 K": [0.016, 0.16, 1.5, 15], "900 K": [0.012, 0.12, 1.2, 11]}, "c": {"300 K": [0.00074, 0.0074, 0.072, 0.65], "600 K": [0.0011, 0.011, 0.11, 1.2], "900 K": [0.0014, 0.014, 0.14, 1.5]}}, "fermi_level_below_the_valence_band_top_eV": {"300 K": [-0.15, -0.09, -0.03, 0.05], "600 K": [-0.36, -0.24, -0.12, 0.01], "900 K": [-0.6, -0.42, -0.24, -0.05]}, "conductivity_mass_in_electron_masses": {"300 K": [2.2, 2.2, 2.2, 2.3], "600 K": [2.6, 2.6, 2.6, 2.8], "900 K": [3.3, 3.3, 3.3, 3.5]}, "seebeck_mass_in_electron_masses": {"300 K": [5.9, 5.9, 5.9, 5.9], "600 K": [5.6, 5.6, 5.6, 5.5], "900 K": [5.1, 5.1, 5.1, 5.0]}, "highest_power_factor_over_relaxation_time_1e10_W_per_m_K2_s": {"300 K": 27, "600 K": 47, "900 K": 51}, "doping_at_that_power_factor_per_cm3": {"300 K": 1e+21, "600 K": 1e+21, "900 K": 1e+21}, "seebeck_coefficient_at_that_power_factor_microvolt_per_K": {"300 K": 147, "600 K": 216, "900 K": 252}, "gap_of_these_bands_eV": 3.73}, "ground_state": {"method": "r²SCAN", "program": "dft", "energy_above_hull_meV_per_atom": 0, "magnetic_order": "none"}, "notes_on_the_results": {"notes": ["The bands are r²SCAN's, corrected by a fit to HSE06's own levels at 36 k-points. Near the edges the fit misses a point that is left out of it by about 4 meV, on average.", "The bands have a gap of 3.73 eV, against a gap of 2.43 eV in r²SCAN with spin–orbit coupling.", "Within 0.3 eV of their top, the valence bands have maxima at Z (one valley, shared by 2 bands), at Z (one valley, 0.03 eV lower), at Z (one valley, 0.04 eV lower), at M (one valley, 0.14 eV lower) and further off at other points. Valleys with a barrier of under 15 meV between them count as one. Where two bands cross, the interpolation can make the crossing look like a valley.", "The sums count the calculated bands' states within 1.2 eV of the band edges, with BoltzTraP2's limit on the Fermi function's argument (fd._FD_XMAX) set to 60. For the second set, our script finds the mean squared velocity at each energy in bins of 0.005 meV, on up to eight randomly shifted k-meshes.", "BoltzTraP2 interpolated the bands from 206 k-points that symmetry leaves distinct, and misses further points near the edges by about 1 meV. The crystal's lattice planes lie up to 8.3 Å apart, so each k-point near a band edge was put on a line of 12 across the zone, at right angles to those planes. As a check, the sums were repeated with lines of half as many, and with a Fourier series that is smoother from one line to the next, each time with other random shifts. That changes the given tables of Seebeck coefficients and conductivities by 4% or less, with a coefficient's size taken as at least 86 μV/K and at most 500.", "The values without an axis are for grains of all orientations side by side. It can conduct under 5% as well along c as it does at best, so the coefficient there is of little use.", "The highest power factor is sought among the dopings of 10¹⁷ to 10²¹ per cm³ that give the coefficient the carriers' own sign, and leave the Fermi level within 0.5 eV of the gap. At 300, 600 and 900 K it is still rising at one of those limits."]}, "run_times": {"this_property": ["r²SCAN+SOC single point with band energies, 6 runs (28 atoms, 36 k-points): from 11 s (bands at 6 k-points) to 63 s (bands at 34 k-points) on 16 vCPUs, summing to 4.2 min.", "Gaussian-process model of a hybrid's correction to the bands, 3 runs: 1 to 2 s each on 4 vCPUs (AMD EPYC), summing to 4 s.", "HSE06+SOC single point with band energies, 5 runs (28 atoms, 18 k-points, bands at 6 k-points, light settings): 2.5 to 6.0 min each on 32 vCPUs (Intel Xeon), summing to 19 min.", "r²SCAN+SOC single point with band energies, 2 runs (28 atoms, 36 k-points): 3.0 min (bands at 62 k-points) and 3.7 min (bands at 63 k-points) on 16 vCPUs (Intel Xeon).", "BoltzTraP2, band interpolation and Boltzmann transport, 3 runs (28 atoms, 24 bands): from 29 s to 32 s (both of those: 206 irreducible k-points) on 4 vCPUs (AMD EPYC), summing to 92 s.", "BoltzTraP2, band interpolation and search for valleys (28 atoms, 24 bands, 87 irreducible k-points): 4 s on 4 vCPUs (AMD EPYC).", "Together these used 13 vCPU-hours."]}}